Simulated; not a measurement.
{"formula": "Zr6MnFe", "space_group": "Amm2", "property": "plasma frequency and Fermi velocity", "method": {"name": "r²SCAN", "program": "The DFT code and BoltzTraP2 26.3.1", "known_error": "In our tests on 28 metals, its plasma frequencies missed the measured ones by 13% in the median and were mostly too high, most of all in the magnets Fe and FeSn, at 1.7 and 2.6 times the measured."}, "notes": ["BoltzTraP2 interpolated the bands from 599 irreducible k-points. The sums over the Fermi surface are at 300 K, without spin–orbit coupling. The plasma frequency is Drude's, unscreened. All electrons are taken to have one mean free path λ, which isn't calculated. Correlations that make electrons heavier are left out.", "These are the figures of the magnetic order that is given, and can change much with that order.", "The remaining notes are on the crystal's structure and ground state.", "r²SCAN puts the magnetic metals Cr, Fe and Co too low in energy beside many of their compounds, so one that has been made can seem unstable, most of all where that element is among its competing phases.", "r²SCAN can give a metal moments that are too large, or that the real one lacks, and can choose the wrong order."], "caution": "The crystal's structure or ground state is in some doubt; see the notes after the results.", "values": {"plasma_frequency_eV": 2.81, "rms_fermi_velocity_1e5_m_per_s": 2.6, "resistivity_times_mean_free_path_1e-16_ohm_m2": 17.4, "lowest_plasma_frequency_eV": 2.23, "highest_plasma_frequency_eV": 3.69, "resistivity_times_mean_free_path_along_best_axis_1e-16_ohm_m2": 10.5, "resistivity_times_mean_free_path_along_worst_axis_1e-16_ohm_m2": 26.7, "spin_polarisation_of_current_percent": -10}, "structure": {"cell": {"a": 9.088, "b": 3.274, "c": 11.122}, "sites": [["Zr", "2a", 0, 0, 0], ["Zr", "2b", 0.5, 0, 0.1209], ["Zr", "4c", 0.2088, 0, 0.6853], ["Zr", "4c", 0.3079, 0, 0.4139], ["Mn", "2a", 0, 0, 0.2923], ["Fe", "2b", 0.5, 0, 0.8175]], "relaxed_in": "r²SCAN", "starting_structure": "a calculated one from the Open Quantum Materials Database"}, "ground_state": {"method": "r²SCAN", "program": "dft", "energy_above_hull_meV_per_atom": 89, "magnetic_order": "ferromagnetic", "kind_of_order_is_decided_in_this_method": false}, "notes_on_the_results": {"notes": ["The plasma frequency is 3.69 eV along b, 2.28 along a and 2.23 along c, with a root mean square of 2.81.", "The resistivity times λ is 10.5 × 10⁻¹⁶ Ω m² along b, 25.0 along c and 26.7 along a, with a harmonic mean of 17.4.", "The mean plasma frequency is 1.89 eV for the majority spin and 2.09 eV for the minority spin, which add in squares. In these sums the two spins have 0.41 and 0.51 states per eV and atom, with root-mean-square velocities of 2.62 and 2.59 × 10⁵ m/s. With one relaxation time, the current's spin polarisation is 10%, in favour of the minority spin.", "The remaining notes are on the crystal's structure and ground state.", "The magnetic order is undecided, since the lowest states are too close to rank with confidence."]}, "run_times": {"this_property": ["r²SCAN single point with band energies, 5 runs (8 atoms, 640 k-points, spin-polarised): from 36 s (bands at 96 k-points) to 66 s (bands at 320 k-points) on 16 vCPUs (AMD EPYC), summing to 4.3 min.", "BoltzTraP2, band interpolation and Boltzmann transport, 3 runs (8 atoms, 15 bands): from 6 s (96 irreducible k-points) to 9 s (599 irreducible k-points) on 4 vCPUs (AMD EPYC), summing to 22 s.", "Together these used 71 vCPU-minutes."]}}